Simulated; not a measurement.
{"formula": "V6CrFe", "space_group": "Cmmm", "property": "altermagnetism and spin splitting", "method": {"name": "r²SCAN", "program": "dft", "known_error": "Its classing of a given order agreed with a second analysis for all 137 antiferromagnets in our tests, so it is as sure as the calculated order and structure."}, "notes": ["In the calculated order, spins are opposed in all of the Cr–V1 pairs at 2.50 Å and in all of the Fe–V1 pairs at 2.50 Å. An element's sites are numbered as they come in the structure. The real crystal's pattern can be another.", "The remaining notes are on the crystal's structure and ground state.", "r²SCAN puts the magnetic metals Cr, Fe and Co too low in energy beside many of their compounds, so one that has been made can seem unstable, most of all where that element is among its competing phases.", "r²SCAN can give a metal moments that are too large, or that the real one lacks, and can choose the wrong order."], "values": {"is_altermagnet": false, "largest_spin_moment_within_a_sphere_μB": 1.61}, "structure": {"cell": {"a": 5.859, "b": 8.082, "c": 4.293}, "sites": [["V", "4e", 0.25, 0.25, 0], ["V", "4h", 0.2503, 0, 0.5], ["V", "4j", 0, 0.2481, 0.5], ["Cr", "2a", 0, 0, 0], ["Fe", "2b", 0.5, 0, 0]], "relaxed_in": "r²SCAN", "starting_structure": "a calculated one from the Alexandria database"}, "ground_state": {"method": "r²SCAN", "program": "dft", "energy_above_hull_meV_per_atom": 20, "magnetic_order": "antiferromagnetic"}, "notes_on_the_results": {"notes": ["It isn't an altermagnet, since a translation takes one spin's atoms to the other's, which makes the two spins' bands the same at every k-point. None of the orders that were searched is one."]}}